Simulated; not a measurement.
{"formula": "Cs2TeOF4", "space_group": "Cmcm", "property": "spin–orbit splittings at the band edges", "method": {"name": "r²SCAN with spin–orbit coupling", "program": "dft", "known_error": "In our tests on 11 semiconductors with no atom heavier than tellurium, r²SCAN's split-off energies were typically 5% under the measured ones (in Carrier and Wei, arXiv:cond-mat/0403409), while its gaps are usually too narrow, and its spin splittings have had only one test against measurement (Sakano et al., arXiv:1205.3005)."}, "notes": ["The bands, and so the gap, were made self-consistent with spin–orbit coupling, with no atom moved.", "The crystal has an inversion, which with time reversal keeps every level twofold, so no band's spins are split.", "Coordinates of k are in the reciprocal axes of the conventional cell.", "The remaining notes are on the crystal's structure and ground state.", "The gap of a halide in r²SCAN is typically 25 to 35% too narrow, by our tests."], "values": {"r²SCAN_gap_without_the_coupling_eV": 5.7, "r²SCAN_gap_with_the_coupling_eV": 5.61, "valence_top_at": "near k = (0, 0.33, 0)", "conduction_bottom_at": "near k = (0, 1, 0.25)", "valence_spin_splitting_meV": 0, "valence_spin_splitting_coefficient_α_eV_Å": 0, "conduction_spin_splitting_meV": 0, "conduction_spin_splitting_coefficient_α_eV_Å": 0}, "structure": {"cell": {"a": 6.692, "b": 14.465, "c": 7.241}, "sites": [["Cs", "4c", 0, 0.0597, 0.25], ["Cs", "4c", 0, 0.741, 0.25], ["Te", "4c", 0, 0.3927, 0.25], ["O", "4c", 0, 0.2684, 0.25], ["F", "16h", 0.2242, 0.3901, 0.0507]], "relaxed_in": "r²SCAN", "starting_structure": "a measured one from the Crystallography Open Database"}, "ground_state": {"method": "r²SCAN", "program": "dft", "energy_above_hull_meV_per_atom": 0, "magnetic_order": "none"}, "notes_on_the_results": {"notes": ["Without the coupling, neither edge is a threefold level that lies clear of the other bands, so no split-off energy is given."]}, "run_times": {"this_property": ["r²SCAN+SOC single point with band energies (16 atoms, 36 k-points, with a search for the band edges over many further k-points): 19 s on 16 vCPUs (AMD EPYC)."]}}